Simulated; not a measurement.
{"formula": "LiPaTiSe4", "space_group": "Imma", "property": "Bader charges", "method": {"name": "r²SCAN+rVV10, with Bader's analysis of the density", "program": "our DFT code", "known_error": "In our tests on over 100 crystals, our DFT code's and VASP's mean charges of an element differed by 0.01 e in the median, and by about 0.3 e at most, in perchlorates, where our DFT code's match a calculation with all the electrons."}, "notes": ["A Bader charge is not an oxidation state: in a salt it's usually smaller, and in an alloy it also counts how the atoms share the space.", "Our own script averages the atoms' charges, and gives any maximum of the density on a bond between two like atoms of a non-metal or metalloid to those atoms.", "Electrons between the atoms, as in an electride, count as an atom's unless the density has a maximum there.", "The values leave out spin–orbit coupling.", "The remaining notes are on the crystal's structure and ground state.", "Few compounds of Pa have been made, so a missing competing phase is likelier than usual.", "A partly filled 5f shell has several states in r²SCAN, and a calculation can end in one that is up to 0.1 eV per atom above the lowest, with another gap and another ranking of the magnetic orders.", "r²SCAN puts the filled 5f levels of protactinium too high and the empty ones too low, which can close a gap, and then makes its magnetic order unreliable.", "Without a U, r²SCAN+rVV10 can turn an insulating sulfide or selenide with moments into a metal, as r²SCAN did GaV₄S₈ in our tests, though most such metals had no gap in HSE06 either.", "r²SCAN+rVV10 can give a metal moments that are too large, or that the real one lacks, and can choose the wrong order."], "caution": "The crystal's structure or ground state is in some doubt; see the notes after the results.", "values": {"mean_charges_e": {"Li": 0.89, "Pa": 2.12, "Ti": 1.54, "Se": -1.14}, "mean_basin_volumes_Å3": {"Li": 3.9, "Pa": 20.4, "Ti": 11.2, "Se": 33.9}}, "structure": {"cell": {"a": 7.644, "b": 8.432, "c": 10.618}, "sites": [["Li", "4e", 0, 0.25, 0.6541], ["Pa", "4a", 0, 0, 0], ["Ti", "4c", 0.25, 0.25, 0.25], ["Se", "8h", 0, 0.0333, 0.2612], ["Se", "8i", 0.2446, 0.25, -0.0026]], "relaxed_in": "r²SCAN+rVV10", "starting_structure": "a calculated one from the Alexandria database"}, "ground_state": {"method": "r²SCAN+rVV10", "program": "our DFT code", "energy_above_hull_meV_per_atom": 52, "magnetic_order": "ferromagnetic"}, "notes_on_the_results": {"notes": ["The remaining notes are on the crystal's structure and ground state.", "The ground state's moments on protactinium are the spins alone, without the orbital moments that spin–orbit coupling brings. The real moments on protactinium, and their order, may be quite different, or they may vanish."]}, "run_times": {"this_property": ["Our DFT code, r²SCAN+rVV10 single point with Bader charges (14 atoms, 288 k-points, spin-polarised): 89 s on 16 vCPUs (Intel Xeon)."]}}